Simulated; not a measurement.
{"property": "hyperfine couplings of a paramagnetic defect, as ESR and ENDOR would see them", "host": "wurtzite GaN", "formula": "GaN", "defect": "Be on a site of Ga next to Fe on a site of Ga", "symbol": "Be_Ga–Fe_Ga", "charge": 1, "spin_S": "3/2", "method": "Every coupling is calculated by DFT, and not measured, in the plane-wave PAW program VASP 6.6.1 (a patched build), with the tensors as in Szász, Hornos, Marsman and Gali (Phys. Rev. B 88, 075202). Each is under its method's name: the screened hybrid HSE06; DD-PBE0, an unscreened hybrid with a share of 1/ε∞ = 0.184 of exact exchange (with ε∞ from r²SCAN in our DFT code); the meta-GGA r²SCAN; or the GGA PBEsol. With less exact exchange a trapped carrier tends to spread further. The cell has 156 sites, on r²SCAN's lattice from our DFT code, with the Γ point alone, a cutoff of 405 eV and the PAW files Be_sv, Fe_pv, Ga_d_GW and N. The starting structure and the spin came from an earlier search over sites, shapes and spins, in r²SCAN and HSE06 in our DFT code. HSE06 relaxed it at that spin, aiming at forces under 0.05 eV/Å. Each method was then made self-consistent at that one structure and spin, from HSE06's orbitals. To show the one k-point's error, which is probably smaller in the hybrids, PBEsol was also run on a 2×2×2 Monkhorst–Pack mesh. The contact term includes VASP's perturbative term for the core's polarisation at Fe and N, which VASP finds with a GGA's potential in every method. It leaves out the frozen core's polarisation at Ga. No zero-field splitting is given, since this method can't give one for spins on heavier atoms or on separate anions. The calculation is scalar-relativistic, with no spin–orbit coupling, and so has no g shift and no orbital term. It has no vibrations either. Nuclear spins, moments and abundances are from EasySpin's table, after Stone (IAEA INDC(NDS)-0658 and 0650).", "lab_check": "For transition-metal guests' own nuclei, the method missed its check against 28 measured couplings: HSE06's median error in a coupling's size was 39%, with 8 within 30%. DD-PBE0's was 39%, r²SCAN's 51% and PBEsol's 48%. Even the 16 d³ and d⁵ ions of V to Fe, which have little orbital moment, were all too small in size in HSE06, by 30 to 57%. The 5 d⁷ and d⁸ ions of Co, Ni and Cu, whose orbital term is left out, were all too large, by 15 to 216%. For nuclei other than transition-metal guests' own, the method passed its check against 73 measured couplings of 45 centres: HSE06's median error in a coupling's size was 7%, with 65 within 30%. DD-PBE0's was 7%, r²SCAN's 10% and PBEsol's 19%. HSE06's median error in 16 measured quadrupole couplings' sizes was 8%, and 58 of 71 centres had the point group of their source's model. Signs weren't checked, and many of the measured values were read from abstracts or from others' tables. Another 8 measured centres have no finished calculation.", "known_error": "In tests in HSE06 on a few centres, the largest coupling of the atom with the most spin changed by up to 7% in a cell twice as large (5 centres, in SiC, AlN, Si₃N₄ and HfO₂), by up to 3% with a higher cutoff and finer grids (9 centres), and by under 1% when relaxed further (10). In the first two of those tests, weaker couplings changed by up to 11% and 6%. All of those were at the Γ point. For five more centres in smaller cells of InGaZnO₄, In₂O₃ and ZnO, three of them at a mean-value point, the higher cutoff and finer grids changed none by over 4%. In narrower gaps the spin reaches further, and the errors are larger: for Se⁺ in Si, in PBEsol, 512 sites on a mesh changed the nearest Si's coupling by about 20%, and a weaker one by over a factor of two. Each PAW file was tested on a few small radicals or free ions, against all-electron X2C in PySCF in the same functional, with the coupling's operator by our own code. Each isotope below has VASP's error in a for the worst test with s-like spin, and for the worst with pure p or d spin, whose a comes from polarisation alone, where there was such a test. Those errors are percentages of the all-electron HSE06 value, and a positive one lies on the side away from zero. With p or d spin, much of r²SCAN's and PBEsol's difference from HSE06 in a is this error in the core's treatment, so b and the atoms' spins compare the functionals more fairly. The field gradients weren't tested in that way. Quadrupole couplings of B, Zn, Ga, Ge and In may be somewhat off. Searching 61 defects again, with three times the random moves, found a lower state at 7 of their 183 stable charges (4%).", "definitions": "Couplings are for H = S·A·I, with the state's whole spin S, and include the sign of the isotope's magnetic moment. The isotropic part a is the contact term. The axial part b is half of the dipolar principal value of largest size, so an axial tensor has a + 2b along its axis and a − b across it. At g = 2, 28.0 MHz splits a line by 1 mT. Vzz is the electric field gradient's principal value of largest size, and η is |Vxx − Vyy|/|Vzz|. In the methods other than HSE06, b and Vzz are from the principal values whose axes lie nearest to HSE06's. An atom's spin is the net spin, in electrons, of all the space that is nearer to it than to any other atom, so a vacancy's is shared among its neighbours. The parts by angular momentum are those within its PAW sphere, which misses much of a diffuse orbital and can take in some of a neighbour's. Places are in Å from the defect's middle. They and the axes are in the Cartesian frame of the primitive cell below. A small v is a vacancy.", "notes": ["Another state, with S = 1/2, was relaxed too, and in HSE06 lies 0.16 eV above this one.", "In HSE06 the opposed spins add to -0.51, with up to -0.28 on one atom. If that is a further unpaired electron, and not just polarisation, one determinant isn't a pure spin state, and these couplings lack the projection on to one, which can change them by a third or more.", "Spin lies in the d shell of Fe. Except in high-spin d⁵ and octahedral d³, the missing orbital term can change its couplings by up to a factor of three, or even their sign.", "The quadrupole coupling of Be may be somewhat too large, through its PAW file.", "In r²SCAN the a of Be is a little rough. "], "structure_in_HSE06": {"in_words": "One Be lies 0.38 Å from a 4-fold site of Ga, with 3 N at 1.72 Å. One Fe lies on a 4-fold site of Ga, with 4 N at 1.77 to 1.92 Å. Those two atoms are 3.49 Å apart.", "atoms_as_element_x_y_z_spin": ["Be 0.78 -0.46 -1.49 0.00", "Fe -0.78 0.46 1.49 3.34", "N -0.69 0.40 -1.76 -0.01", "N 2.26 0.39 -1.73 -0.01", "N 0.79 -2.16 -1.72 -0.01", "N 0.67 -0.44 1.03 -0.28", "N -0.80 0.45 3.37 -0.03", "N -2.31 -0.45 0.87 -0.09", "N -0.81 2.26 0.86 0.16"]}, "spin_on_all_atoms_by_element": {"HSE06": {"Be": 0.0, "Fe": 3.34, "Ga": 0.14, "N": -0.48}, "DD-PBE0": {"Be": 0.01, "Fe": 3.09, "Ga": 0.14, "N": -0.23}, "r²SCAN": {"Be": 0.01, "Fe": 2.89, "Ga": 0.14, "N": -0.04}, "PBEsol": {"Be": 0.01, "Fe": 2.46, "Ga": 0.15, "N": 0.38}, "PBEsol on the mesh": {"Be": 0.01, "Fe": 2.41, "Ga": 0.15, "N": 0.43}}, "isotopes": {"⁵⁷Fe": {"I": "1/2", "γ/2π_MHz/T": 1.379, "natural_abundance_percent": 2.119, "tests_on_radicals": {"with pure d spin": {"all_electron_a_in_HSE06_MHz": -40.0, "VASP's_error_percent": {"HSE06": -3, "r²SCAN": 23, "PBEsol": 2}}}}, "⁹Be": {"I": "3/2", "γ/2π_MHz/T": -5.983, "Q_barn": 0.0529, "natural_abundance_percent": 100.0, "tests_on_radicals": {"with s-like spin": {"all_electron_a_in_HSE06_MHz": -180, "VASP's_error_percent": {"HSE06": 0, "r²SCAN": -8, "PBEsol": 1}}, "VASP's_error_in_b_in_HSE06_percent": -4}}, "⁶⁹Ga": {"I": "3/2", "γ/2π_MHz/T": 10.248, "Q_barn": 0.171, "natural_abundance_percent": 60.108, "tests_on_radicals": {"with s-like spin": {"all_electron_a_in_HSE06_MHz": 1783, "VASP's_error_percent": {"HSE06": -1, "r²SCAN": -3, "PBEsol": 0}}, "with pure p spin": {"all_electron_a_in_HSE06_MHz": -310, "VASP's_error_percent": {"HSE06": 22, "r²SCAN": 31, "PBEsol": 5}}, "VASP's_error_in_b_in_HSE06_percent": -2}}, "¹⁴N": {"I": "1", "γ/2π_MHz/T": 3.078, "Q_barn": 0.02044, "natural_abundance_percent": 99.632, "tests_on_radicals": {"with s-like spin": {"all_electron_a_in_HSE06_MHz": 127, "VASP's_error_percent": {"HSE06": 2, "r²SCAN": 13, "PBEsol": 5}}, "with pure p spin": {"all_electron_a_in_HSE06_MHz": 26.2, "VASP's_error_percent": {"HSE06": 6, "r²SCAN": 67, "PBEsol": 22}}, "VASP's_error_in_b_in_HSE06_percent": 3}}}, "about_the_shells": "No symmetry was imposed on the runs. The approximate point group has those of the crystal's operations that keep the nearby atoms within 0.07 Å (0.2 Å in a flexible network, if its bonds match), and the main spins and their couplings within 15%, in HSE06 or on a mesh if one was run. Spins and tensors are averaged over it, since the supercell and its k-point often have less symmetry than the defect. Where they split like nuclei by more than that, the group found is too low. A shell is the nuclei of one element that lie about as far from the defect's middle and whose principal values match within about 5% of the largest, by symmetry or by chance. Its values are their mean, and its place, neighbours and axis are those of one of them. Only the defect's own atoms, those with the most spin and the most strongly coupled are given, and none that lies nearly as close to the defect's image in the next cell. The values are for one frozen structure, whose spin can be gathered on fewer atoms than ESR finds. A real centre that hops or tunnels between like distortions shows their average, and one on another of the host's sites may differ.", "approximate_point_group": "C1", "shells": [{"nucleus": "⁵⁷Fe", "count": 1, "role": "the defect's own and the one with the most spin in HSE06", "place_Å": "-0.78 0.46 1.49", "neighbours": "4 N at 1.77 to 1.92 Å", "spin_on_each_atom": {"HSE06": 3.339, "DD-PBE0": 3.089, "r²SCAN": 2.892, "PBEsol": 2.461, "PBEsol on the mesh": 2.413}, "spin_in_its_sphere_in_HSE06": {"s": 0.02, "p": 0.047, "d": 3.194}, "isotropic_a_MHz": {"HSE06": -13.5, "DD-PBE0": -13.0, "r²SCAN": -9.8, "PBEsol": -11.1, "PBEsol on the mesh": -10.8}, "core's_part_of_a_in_HSE06_MHz": -36.3, "axial_b_MHz": {"HSE06": 3.17, "DD-PBE0": 3.75, "r²SCAN": 3.88, "PBEsol": 4.7, "PBEsol on the mesh": 4.74}, "principal_values_in_HSE06_MHz": [-18.6, -14.6, -7.12], "axis_of_b_in_HSE06": "0.12 0.87 -0.48"}, {"nucleus": "⁹Be", "count": 1, "role": "the defect's own", "place_Å": "0.78 -0.46 -1.49", "from_the_nearest_atom_with_the_most_spin_Å": 3.49, "neighbours": "3 N at 1.72 Å", "spin_on_each_atom": {"HSE06": 0.004, "DD-PBE0": 0.005, "r²SCAN": 0.005, "PBEsol": 0.006, "PBEsol on the mesh": 0.006}, "spin_in_its_sphere_in_HSE06": {"s": 0.001, "p": 0.002}, "isotropic_a_MHz": {"HSE06": -0.38, "DD-PBE0": -0.25, "r²SCAN": -0.14, "PBEsol": -0.06, "PBEsol on the mesh": -0.06}, "axial_b_MHz": {"HSE06": -0.27, "DD-PBE0": -0.27, "r²SCAN": -0.28, "PBEsol": -0.26, "PBEsol on the mesh": -0.26}, "principal_values_in_HSE06_MHz": [-0.93, -0.13, -0.09], "axis_of_b_in_HSE06": "-0.49 0.31 0.81", "quadrupole_coupling_eQVzz/h_MHz": {"HSE06": 1.96, "DD-PBE0": 1.94, "r²SCAN": 1.87, "PBEsol": 1.87, "PBEsol on the mesh": 1.88}, "η_in_HSE06": 0.01}, {"nucleus": "⁶⁹Ga", "count": 1, "place_Å": "0.78 -2.35 1.51", "from_the_nearest_atom_with_the_most_spin_Å": 3.21, "neighbours": "4 N at 1.92 to 1.97 Å", "spin_on_each_atom": {"HSE06": 0.022, "DD-PBE0": 0.022, "r²SCAN": 0.023, "PBEsol": 0.025, "PBEsol on the mesh": 0.025}, "spin_in_its_sphere_in_HSE06": {"s": 0.007, "p": 0.019, "d": -0.001}, "isotropic_a_MHz": {"HSE06": 39.0, "DD-PBE0": 36.2, "r²SCAN": 40.1, "PBEsol": 37.1, "PBEsol on the mesh": 38.2}, "axial_b_MHz": {"HSE06": 3.45, "DD-PBE0": 3.67, "r²SCAN": 3.91, "PBEsol": 4.38, "PBEsol on the mesh": 4.35}, "principal_values_in_HSE06_MHz": [45.9, 35.9, 35.3], "axis_of_b_in_HSE06": "-0.01 0.97 -0.26", "quadrupole_coupling_eQVzz/h_MHz": {"HSE06": 18.7, "DD-PBE0": 18.5, "r²SCAN": 17.1, "PBEsol": 17.4, "PBEsol on the mesh": 17.7}, "η_in_HSE06": 0.22}, {"nucleus": "⁶⁹Ga", "count": 1, "place_Å": "2.39 0.50 1.51", "from_the_nearest_atom_with_the_most_spin_Å": 3.18, "neighbours": "4 N at 1.92 to 2.02 Å", "spin_on_each_atom": {"HSE06": 0.013, "DD-PBE0": 0.012, "r²SCAN": 0.013, "PBEsol": 0.013, "PBEsol on the mesh": 0.012}, "spin_in_its_sphere_in_HSE06": {"s": 0.007, "p": 0.009, "d": -0.004}, "isotropic_a_MHz": {"HSE06": 40.9, "DD-PBE0": 34.2, "r²SCAN": 33.0, "PBEsol": 21.9, "PBEsol on the mesh": 20.1}, "axial_b_MHz": {"HSE06": 1.02, "DD-PBE0": 1.12, "r²SCAN": 1.51, "PBEsol": 1.96, "PBEsol on the mesh": 1.73}, "principal_values_in_HSE06_MHz": [43.0, 40.3, 39.6], "axis_of_b_in_HSE06": "0.91 0.42 0.07", "quadrupole_coupling_eQVzz/h_MHz": {"HSE06": 28.8, "DD-PBE0": 28.7, "r²SCAN": 26.6, "PBEsol": 27.1, "PBEsol on the mesh": 27.7}, "η_in_HSE06": 0.23}, {"nucleus": "⁶⁹Ga", "count": 1, "place_Å": "-2.30 -0.45 -1.16", "from_the_nearest_atom_with_the_most_spin_Å": 3.19, "neighbours": "4 N at 1.92 to 2.03 Å", "spin_on_each_atom": {"HSE06": 0.011, "DD-PBE0": 0.01, "r²SCAN": 0.01, "PBEsol": 0.011, "PBEsol on the mesh": 0.01}, "spin_in_its_sphere_in_HSE06": {"s": 0.004, "p": 0.008, "d": -0.002}, "isotropic_a_MHz": {"HSE06": 25.2, "DD-PBE0": 22.0, "r²SCAN": 20.9, "PBEsol": 16.7, "PBEsol on the mesh": 14.7}, "axial_b_MHz": {"HSE06": 1.47, "DD-PBE0": 1.54, "r²SCAN": 1.65, "PBEsol": 1.95, "PBEsol on the mesh": 1.98}, "principal_values_in_HSE06_MHz": [28.1, 24.0, 23.5], "axis_of_b_in_HSE06": "0.12 0.13 0.99", "quadrupole_coupling_eQVzz/h_MHz": {"HSE06": 27.1, "DD-PBE0": 27.1, "r²SCAN": 25.9, "PBEsol": 26.1, "PBEsol on the mesh": 26.5}, "η_in_HSE06": 0.52}, {"nucleus": "⁶⁹Ga", "count": 1, "place_Å": "-3.99 0.49 1.50", "from_the_nearest_atom_with_the_most_spin_Å": 3.21, "neighbours": "4 N at 1.93 to 2.02 Å", "spin_on_each_atom": {"HSE06": 0.008, "DD-PBE0": 0.007, "r²SCAN": 0.008, "PBEsol": 0.008, "PBEsol on the mesh": 0.008}, "spin_in_its_sphere_in_HSE06": {"s": 0.004, "p": 0.005, "d": -0.002}, "isotropic_a_MHz": {"HSE06": 24.8, "DD-PBE0": 20.3, "r²SCAN": 18.2, "PBEsol": 12.3, "PBEsol on the mesh": 13.4}, "axial_b_MHz": {"HSE06": 0.65, "DD-PBE0": 0.78, "r²SCAN": 0.94, "PBEsol": 1.24, "PBEsol on the mesh": 1.26}, "principal_values_in_HSE06_MHz": [26.1, 24.4, 23.9], "axis_of_b_in_HSE06": "0.85 -0.43 -0.32", "quadrupole_coupling_eQVzz/h_MHz": {"HSE06": 23.1, "DD-PBE0": 22.9, "r²SCAN": 21.4, "PBEsol": 21.6, "PBEsol on the mesh": 21.8}, "η_in_HSE06": 0.23}, {"nucleus": "¹⁴N", "count": 1, "place_Å": "-0.81 2.26 0.86", "from_the_nearest_atom_with_the_most_spin_Å": 1.92, "neighbours": "1 Fe at 1.92 Å and 3 Ga at 1.97 to 1.99 Å", "spin_on_each_atom": {"HSE06": 0.164, "DD-PBE0": 0.175, "r²SCAN": 0.181, "PBEsol": 0.195, "PBEsol on the mesh": 0.195}, "spin_in_its_sphere_in_HSE06": {"s": 0.011, "p": 0.099}, "isotropic_a_MHz": {"HSE06": 9.97, "DD-PBE0": 9.76, "r²SCAN": 11.6, "PBEsol": 8.79, "PBEsol on the mesh": 8.96}, "core's_part_of_a_in_HSE06_MHz": -2.51, "axial_b_MHz": {"HSE06": 2.69, "DD-PBE0": 2.73, "r²SCAN": 2.71, "PBEsol": 2.39, "PBEsol on the mesh": 2.29}, "principal_values_in_HSE06_MHz": [15.4, 8.03, 6.53], "axis_of_b_in_HSE06": "-0.10 0.93 -0.34", "quadrupole_coupling_eQVzz/h_MHz": {"HSE06": -0.9, "DD-PBE0": -0.89, "r²SCAN": -0.93, "PBEsol": -0.92, "PBEsol on the mesh": -0.83}, "η_in_HSE06": 0.52}, {"nucleus": "¹⁴N", "count": 1, "place_Å": "0.67 -0.44 1.03", "from_the_nearest_atom_with_the_most_spin_Å": 1.77, "neighbours": "1 Fe at 1.77 Å and 2 Ga at 1.97 to 2.02 Å", "spin_on_each_atom": {"HSE06": -0.281, "DD-PBE0": -0.154, "r²SCAN": -0.046, "PBEsol": 0.086, "PBEsol on the mesh": 0.091}, "spin_in_its_sphere_in_HSE06": {"s": -0.003, "p": -0.215}, "isotropic_a_MHz": {"HSE06": 2.5, "DD-PBE0": 2.96, "r²SCAN": 3.27, "PBEsol": 3.41, "PBEsol on the mesh": 3.75}, "core's_part_of_a_in_HSE06_MHz": 5.22, "axial_b_MHz": {"HSE06": -5.54, "DD-PBE0": -4.01, "r²SCAN": -2.95, "PBEsol": -2.0, "PBEsol on the mesh": -2.04}, "principal_values_in_HSE06_MHz": [11.4, -8.59, 4.7], "axis_of_b_in_HSE06": "-0.47 0.19 0.86", "quadrupole_coupling_eQVzz/h_MHz": {"HSE06": 2.74, "DD-PBE0": 2.25, "r²SCAN": 1.81, "PBEsol": 1.24, "PBEsol on the mesh": 1.25}, "η_in_HSE06": 0.7}], "agreement_between_methods": {"about": "Each is against HSE06. The overlap is 1 − Σ|s − s′|/Σ(|s| + |s′|) over all atoms, and is 1 where their spins are the same. The counts and the mean are over the shells above that have a principal value of 5 MHz or more in HSE06, and the mean is of the changes' sizes, in the principal value whose axis lies nearest to that of HSE06's largest.", "DD-PBE0": {"overlap_of_the_atoms'_spins": 0.94, "shells_with_the_same_sign_of_a": "7 of 7", "same_strongest_shell": true, "mean_change_in_the_largest_principal_value_percent": 9}, "r²SCAN": {"overlap_of_the_atoms'_spins": 0.88, "shells_with_the_same_sign_of_a": "7 of 7", "same_strongest_shell": true, "mean_change_in_the_largest_principal_value_percent": 15}, "PBEsol": {"overlap_of_the_atoms'_spins": 0.76, "shells_with_the_same_sign_of_a": "7 of 7", "same_strongest_shell": true, "mean_change_in_the_largest_principal_value_percent": 23}}, "host_crystal": {"space_group": "P6_3mc", "primitive_cell_Å": ["3.1839 0.0000 0.0000", "-1.5920 2.7574 0.0000", "0.0000 0.0000 5.1846"], "supercell_matrix": [[3, -1, 1], [-2, -3, 2], [1, -2, -2]], "nearest_image_Å": 12.6}, "run_times": ["a rough start in PBEsol or PBEsol+U, an HSE06 relaxation, and the couplings in HSE06 and then in the three other methods, and in PBEsol on a mesh, in VASP (156 atoms): 40,908 s on 32 vCPUs (Intel Xeon).", "a rough start in PBEsol or PBEsol+U and an HSE06 relaxation of the other state, in VASP (156 atoms): 18,479 s on 32 vCPUs (AMD EPYC)."]}